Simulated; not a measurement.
{"formula": "KBaNbSe4", "space_group": "P2_1/m", "property": "effective masses", "method": {"name": "r²SCAN+rVV10 without spin–orbit coupling or phonons, as the bare bands' conductivity masses, averaged over each edge's carriers at 300 K", "program": "The DFT code and BoltzTraP2 26.3.1", "known_error": "In our tests against HSE06 with spin–orbit coupling, r²SCAN's mean masses were 8% off for the electrons of 12 semiconductors and 13% off for the holes of nine, which were mostly too light."}, "notes": ["A carrier's mass is the harmonic mean over directions.", "The distance to the next band is the least at one k-point, among the states within 0.1 eV of the edge.", "Coordinates of k are in the reciprocal axes of the conventional cell.", "The remaining notes are on the crystal's structure and ground state.", "The gap in r²SCAN+rVV10 is typically 20 to 30% too narrow, by our tests."], "values": {"electron_mass_mₑ": 1.2, "electron_masses_by_direction_mₑ": {"along b": 0.67, "at 19° from c": 1.6, "at 19° from the normal to the bc plane": 3.4}, "electron_density_of_states_mass_mₑ": 1.5, "effective_density_of_conduction_states_at_300_K_per_cm3": 4.6e+19, "conduction_bottom_at": "Γ", "distance_to_the_next_conduction_band_eV": 0.27, "hole_mass_mₑ": 1.1, "hole_masses_by_direction_mₑ": {"along b": 0.5, "at 6° from [10−1]": 1.8, "at 7° from [101]": 8.5}, "hole_density_of_states_mass_mₑ": 3.1, "effective_density_of_valence_states_at_300_K_per_cm3": 1.4e+20, "valence_top_at": "near k = (0.31, 0, 0.08)", "distance_to_the_next_valence_band_eV": 0.01}, "structure": {"cell": {"a": 7.315, "b": 7.144, "c": 9.146, "beta": 108.02}, "sites": [["K", "2e", 0.2098, 0.25, 0.4253], ["Ba", "2e", 0.2734, 0.25, 0.9522], ["Nb", "2e", 0.7015, 0.25, 0.7908], ["Se", "2e", 0.8767, 0.25, 0.0615], ["Se", "2e", 0.9099, 0.25, 0.6343], ["Se", "4f", 0.4875, 0.5118, 0.737]], "relaxed_in": "r²SCAN+rVV10", "starting_structure": "a calculated one from the Alexandria database"}, "ground_state": {"method": "r²SCAN+rVV10", "program": "dft", "energy_above_hull_meV_per_atom": 0, "magnetic_order": "none"}, "run_times": {"this_property": ["r²SCAN+rVV10 single point with band energies, 6 runs (14 atoms, 24 k-points): from 7 s (bands at 39 k-points) to 30 s (bands at 320 k-points) on 16 vCPUs (AMD EPYC), summing to 94 s.", "r²SCAN+rVV10 single point with band energies (14 atoms, 24 k-points, bands at 1 k-point): 13 s on 4 vCPUs (Intel Xeon).", "BoltzTraP2, band interpolation and Boltzmann transport (14 atoms, 8 bands, 564 irreducible k-points): 22 s on 4 vCPUs (Intel Xeon).", "Together these used 27 vCPU-minutes."]}}